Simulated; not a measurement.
{"subject": "A step of wet etching: the Y–O bond of Y(OH)₂(H₂O)–OY(OH)₂(H₂O), attacked in water by H₂O₂, keeping its O–O bond, with 3 further water molecules", "context": "The cluster is a free molecule that stands for one site of Y₂O₃, with no lattice to hold it. A metal starts with at most four neighbours here, fewer than it has in many solids, and so may react far more easily than its film. Its levels include its uptake of water, which is taken to be fast, so they aren't like for like with a nonmetal's. It can take up only the case's own few waters, which it shares with any second metal, so it may still have too few. The etchant is met in peroxide baths. Clusters and etchants are crossed systematically, so this needn't be a workable etch, and one step's rate isn't a film's etch rate.", "cluster_smiles": "[OH][Y]([OH])(<-[OH2])[O:2][Y:1]([OH])([OH])<-[OH2]", "etchant_smiles": "[OH:3]O", "numbered_atoms": "1 is the centre, 2 leaves it, and 3 or an atom like it attacks. Protons on N, O, S and halogens are free to move, so the names are of the starting forms.", "total_charge": 0, "method": {"search": "A learned potential (OrbMol-v2), with a correction for the solvent that we fitted to DFT, searched at random for the complexes, intermediates and saddles, with protons passing directly or by way of the other molecules. It kept only paths on which the named etchant breaks the named bond, though a water may bind the centre too, and which leave the cluster's other bonds whole. So an attack by another of the molecules, on another bond or on a capping group may be faster. It also left out structures with a further bridge to a metal, which can be much lower. Most of that search ran on a quicker network that we taught to copy the potential, which then refined the lowest. A second search tried more of the waters on each metal, and other ways of sharing them and their protons, at the minima and saddles of the likelier paths, and a third did so again at those that then seemed to decide the barrier. DFT converged those that seemed clearly lower, and ωB97M-V chose among them. B3LYP-D4 binds each of a metal's ligands about 10 kJ/mol more weakly than ωB97M-V. That, and its liking for H₃O⁺, were then allowed for in choosing those forms, the paths and the side wells. All structures are closed shells, so no path by way of radicals, or of the solid's own electrons and holes, was searched.", "structures_and_vibrations": "B3LYP-D4 in PySCF, in a C-PCM continuum of water with SMD's radii (but at least 2 Å for metals), then converged the lowest candidates, followed each saddle downhill to both its ends by relaxations in short steps, and gave the vibrations, by differences of its forces. Its basis is def2-SVP on H to F, and def2-TZVP on heavier atoms without the main groups' f functions, with diffuse functions on N, chalcogens and halogens. Every structure, vibration and energy here is from DFT or beyond. ", "energies": "Final energies are single points by PySCF, in the def2-TZVPD basis with density fitting, in SMD's continuum of water at 25 °C, with SMD18's radii for Br and I and at least 2 Å for each metal. Elements past Kr have def2's scalar-relativistic core potentials, and there is no other relativity, no spin–orbit coupling and no counterpoise correction. The second continuum is C-PCM, with 1.2 times the van der Waals radii (1.32 Å for H, and at least 2.4 Å for metals) and no surface tensions. The values in a vacuum are on the same structures. There most ions with two or more negative charges don't bind their last electrons, which only the basis holds in. CCSD(T) is a composite estimate of its basis limit in a vacuum, with ωB97M-V's solvation energy added: Hartree–Fock in quadruple zeta, MP2's correlation extrapolated from triple and quadruple zeta (both by PySCF), and Psi4's DLPNO-CCSD(T) less its local MP2 in triple zeta, with its normal cut-offs, but for a tight one on pairs and looser ones on triples. The bases are jun-cc-pV(n+d)Z for H, B to F and Al to Cl, cc-pwCVnZ for the d block, and aug-cc-pwCVnZ less its highest diffuse shell for the heavier p block, with core potentials from Cu on. The d block's outer cores and the heavier p block's d shells are correlated, and other cores are frozen. On 14 small reactions of ours, the local approximation was 0.014 eV (0.6% of their mean size) from canonical CCSD(T) on average, and at most 0.04 eV (3%), and bound every complex a little too weakly.", "charges_and_bond_orders": "Charges, Wiberg's bond orders (both in intrinsic atomic orbitals) and frontier levels are ωB97M-V's in SMD. Atoms are numbered by their lines in that point's own structure, and angles are in degrees.", "free_energies": "A free energy adds to each method's energy the zero-point and thermal terms of a rigid rotor and harmonic oscillator, with Grimme's free-rotor entropy for soft modes, at 1 mol/L. Each state is the lowest arrangement that was found for it, with no symmetry number or entropy of conformers, so values are for one bond. Changes of conformer and of hydrogen bonds, the moves of protons away from an intermediate's centre or within the reactants' and products' complexes, and a metal's uptake of water are all taken to be fast.", "barriers_and_rates": "The barrier is the largest rise in free energy along the path, from the separate reactants, their complex, or any intermediate that is reached before that rise's top. B3LYP-D4, with estimated thermal terms, judges which minima off the path are so reached. But where such a minimum seemed deep enough to raise the barrier, and its way in lay within about 30 kJ/mol of that top, ωB97M-V at 25 °C settles it for all methods. Every method's barrier is along the path that is lowest by ωB97M-V, which needn't be its own lowest. Rates are Eyring's, with no tunnelling or recrossing. The continuum is that of pure water at 25 °C at every temperature, which is a rough stand-in for a hot or concentrated bath, and its own entropy is counted in the energy. Bringing molecules together costs a gas's entropy here, so a barrier from the separate reactants probably grows too fast with temperature, by roughly 15 kJ/mol in 100 K, and these rates give no reliable activation energy."}, "known_errors": "These calculations missed their check against measurements, in every method. On 31 measured rates of molecules in water, ωB97M-V's barriers are 13 kJ/mol (17%) off on average, which is over a hundredfold in rate. It orders 49 of 53 clearly different pairs of molecules' rates rightly, but its differences are about as far off as the measured ones are large. Against 19 etch rates of Si, Ge and their compounds, each taken as one site's barrier, it's 27 kJ/mol (30%) off, and orders only 16 of 21 clear pairs rightly, so it doesn't predict selectivities. Its 22 activation energies are 30 kJ/mol (51%) too low on average. No molecule tested an oxidation, fluoride's attack on Si, or any bond of Si or Ge but Si–O, and nothing tested HfO₂, ZrO₂, a low-k film or any III–V compound but AlN. For metals, ωB97M-V's barriers are 15 kJ/mol (29%) too low on average for eight exchanges on dissolved Al and Ga. Against nine etch rates of metals' oxides they are 44 (54%) too low, and order only 8 of 14 clear pairs rightly. In our own tests, three new searches in place of the one, with an earlier and less thorough way of following them up, moved 102 barriers by 4 kJ/mol (6%) on average, 13 of them by over 10, and by at most 26. Converging and vibrating the structures again in a triple-zeta basis on every atom moved 21 smaller cases' barriers by 1.2 kJ/mol (1.4%) on average, and by at most 4. The forces leave out the grid's response. Adding it, on a finer grid, moved 34 structures' free energies by 0.3 kJ/mol on average (0.4% of a typical barrier), and by at most 3.", "separate_reactants": {"about": "The zero of every level is the cluster alone at 1 mol/L, and the etchant together with its waters at 1 mol/L, each in the continuum. The cluster's form has OH(Y) and OH(Y)(Y) in place of the named form's O(Y)(Y) and OH₂(Y), since none was found that is clearly lower by ωB97M-V. Its metal has taken up no more water there, so the other levels include any that it then binds.", "cluster": {"centre": "Y6", "centre's_charge": 1.62, "centre's_neighbours": [{"atoms": "Y6–O5", "group": "OH(Y), which leaves", "length_ang": 2.226, "bond_order": 0.5, "charge": -0.84, "hydrogen_bonds_accepted": 0}, {"atoms": "Y6–O7", "group": "OH", "length_ang": 2.124, "bond_order": 0.77, "charge": -0.94, "hydrogen_bonds_accepted": 0, "angle_from_the_leaving_atom": 111}, {"atoms": "Y6–O8", "group": "OH₂", "length_ang": 2.311, "bond_order": 0.38, "charge": -0.75, "hydrogen_bonds_accepted": 0, "angle_from_the_leaving_atom": 98}, {"atoms": "Y6–O9", "group": "OH", "length_ang": 2.131, "bond_order": 0.74, "charge": -0.95, "hydrogen_bonds_accepted": 0, "angle_from_the_leaving_atom": 109}], "highest_filled_eV": -10.393, "lowest_empty_eV": 0.466, "imaginary_modes_counted_as_real_per_cm": ["24i"]}, "etchant_with_its_waters": {"molecules": "H₂O₂ + 3 H₂O", "highest_filled_eV": -10.452}}, "mechanism": "binding first: the metal takes a new group, beside its waters or in place of one, and the bond breaks afterwards", "lowest_path_found": [{"point": "the reactants' complex", "molecules": "Y₂H₁₅O₁₀⁺ + HO₂⁻", "free_energy_at_25_C_kJ_per_mol": {"ωB97M-V": -73.6, "PBE0-D3(BJ)": -64.1, "r²SCAN-D4": -84.7, "LC-ωPBE-D3(BJ)": -69.9, "ωB97M-V in C-PCM": -112.9}, "energy_without_thermal_terms_by_ωB97M-V_kJ_per_mol": -147.2, "centre": "Y6", "centre's_charge": 1.39, "centre's_neighbours": [{"atoms": "Y6–O5", "group": "OH(Y), which leaves", "length_ang": 2.276, "bond_order": 0.46, "charge": -0.83, "hydrogen_bonds_accepted": 0}, {"atoms": "Y6–O4", "group": "OH₂", "length_ang": 2.441, "bond_order": 0.29, "charge": -0.7, "hydrogen_bonds_accepted": 0, "angle_from_the_leaving_atom": 172}, {"atoms": "Y6–O7", "group": "OH", "length_ang": 2.124, "bond_order": 0.81, "charge": -0.91, "hydrogen_bonds_accepted": 0, "angle_from_the_leaving_atom": 101}, {"atoms": "Y6–O8", "group": "OH", "length_ang": 2.235, "bond_order": 0.53, "charge": -0.9, "hydrogen_bonds_accepted": 1, "angle_from_the_leaving_atom": 88}, {"atoms": "Y6–O9", "group": "OH₂", "length_ang": 2.379, "bond_order": 0.34, "charge": -0.76, "hydrogen_bonds_accepted": 0, "angle_from_the_leaving_atom": 85}, {"atoms": "Y6–O13", "group": "OH₂", "length_ang": 2.417, "bond_order": 0.29, "charge": -0.74, "hydrogen_bonds_accepted": 0, "angle_from_the_leaving_atom": 97}], "imaginary_modes_counted_as_real_per_cm": ["84i"]}, {"point": "saddle 1", "what": "Between the two ends of its descents, Y6–O10 forms.", "unstable_mode_per_cm": "120i", "that_mode_mostly_changes": ["Y6–O10"], "free_energy_at_25_C_kJ_per_mol": {"ωB97M-V": -48.4, "PBE0-D3(BJ)": -32.9, "r²SCAN-D4": -57.2, "LC-ωPBE-D3(BJ)": -39.1, "ωB97M-V in C-PCM": -97.0}, "energy_without_thermal_terms_by_ωB97M-V_kJ_per_mol": -137.9, "centre": "Y6", "centre's_charge": 1.49, "centre's_neighbours": [{"atoms": "Y6–O5", "group": "OH(Y), which leaves", "length_ang": 2.237, "bond_order": 0.49, "charge": -0.83, "hydrogen_bonds_accepted": 0}, {"atoms": "Y6–O7", "group": "OH₂", "length_ang": 2.393, "bond_order": 0.31, "charge": -0.76, "hydrogen_bonds_accepted": 0, "angle_from_the_leaving_atom": 140}, {"atoms": "Y6–O9", "group": "OH", "length_ang": 2.125, "bond_order": 0.8, "charge": -0.92, "hydrogen_bonds_accepted": 0, "angle_from_the_leaving_atom": 110}, {"atoms": "Y6–O10", "group": "O(O)", "length_ang": 3.024, "bond_order": 0.1, "charge": -0.59, "hydrogen_bonds_accepted": 2, "angle_from_the_leaving_atom": 87}, {"atoms": "Y6–O12", "group": "OH", "length_ang": 2.225, "bond_order": 0.54, "charge": -0.88, "hydrogen_bonds_accepted": 2, "angle_from_the_leaving_atom": 88}, {"atoms": "Y6–O14", "group": "OH₂", "length_ang": 2.42, "bond_order": 0.29, "charge": -0.74, "hydrogen_bonds_accepted": 0, "angle_from_the_leaving_atom": 80}]}, {"point": "intermediate 1", "what": "an intermediate with the bond whole, and a new group other than water on the metal", "molecules": "Y₂H₁₆O₁₂", "free_energy_at_25_C_kJ_per_mol": {"ωB97M-V": -100.0, "PBE0-D3(BJ)": -73.5, "r²SCAN-D4": -104.4, "LC-ωPBE-D3(BJ)": -85.4, "ωB97M-V in C-PCM": -152.3}, "energy_without_thermal_terms_by_ωB97M-V_kJ_per_mol": -172.9, "note": "It's the same molecule as intermediate 3, but for its conformer and any protons away from the centre, with a side-on ligand's further bond counted otherwise. So no saddle need be crossed between them.", "centre": "Y6", "centre's_charge": 1.38, "centre's_neighbours": [{"atoms": "Y6–O5", "group": "OH(Y), which leaves", "length_ang": 2.261, "bond_order": 0.47, "charge": -0.83, "hydrogen_bonds_accepted": 0}, {"atoms": "Y6–O7", "group": "OH", "length_ang": 2.186, "bond_order": 0.68, "charge": -0.97, "hydrogen_bonds_accepted": 0, "angle_from_the_leaving_atom": 104}, {"atoms": "Y6–O8", "group": "OH₂", "length_ang": 2.449, "bond_order": 0.28, "charge": -0.7, "hydrogen_bonds_accepted": 0, "angle_from_the_leaving_atom": 157}, {"atoms": "Y6–O9", "group": "OH₂", "length_ang": 2.43, "bond_order": 0.29, "charge": -0.75, "hydrogen_bonds_accepted": 0, "angle_from_the_leaving_atom": 80}, {"atoms": "Y6–O10", "group": "O(O)", "length_ang": 2.26, "bond_order": 0.42, "charge": -0.56, "hydrogen_bonds_accepted": 1, "angle_from_the_leaving_atom": 101}, {"atoms": "Y6–O11", "group": "OH(O)", "length_ang": 2.378, "bond_order": 0.28, "charge": -0.45, "hydrogen_bonds_accepted": 0, "angle_from_the_leaving_atom": 86}, {"atoms": "Y6–O13", "group": "OH₂", "length_ang": 2.454, "bond_order": 0.28, "charge": -0.7, "hydrogen_bonds_accepted": 0, "angle_from_the_leaving_atom": 92}]}, {"point": "saddle 2", "what": "Between the two ends of its descents, Y6–O5 breaks.", "unstable_mode_per_cm": "64i", "that_mode_mostly_changes": ["O5–Y6"], "free_energy_at_25_C_kJ_per_mol": {"ωB97M-V": -52.2, "PBE0-D3(BJ)": -36.8, "r²SCAN-D4": -66.5, "LC-ωPBE-D3(BJ)": -42.1, "ωB97M-V in C-PCM": -91.4}, "energy_without_thermal_terms_by_ωB97M-V_kJ_per_mol": -134.0, "centre": "Y6", "centre's_charge": 1.39, "centre's_neighbours": [{"atoms": "Y6–O5", "group": "OH(Y), which leaves", "length_ang": 3.137, "bond_order": 0.1, "charge": -0.87, "hydrogen_bonds_accepted": 1}, {"atoms": "Y6–O7", "group": "OH₂", "length_ang": 2.421, "bond_order": 0.29, "charge": -0.76, "hydrogen_bonds_accepted": 0, "angle_from_the_leaving_atom": 52}, {"atoms": "Y6–O8", "group": "OH", "length_ang": 2.162, "bond_order": 0.72, "charge": -0.94, "hydrogen_bonds_accepted": 0, "angle_from_the_leaving_atom": 136}, {"atoms": "Y6–O9", "group": "OH₂", "length_ang": 2.455, "bond_order": 0.29, "charge": -0.69, "hydrogen_bonds_accepted": 0, "angle_from_the_leaving_atom": 142}, {"atoms": "Y6–O10", "group": "OH(O)", "length_ang": 2.369, "bond_order": 0.29, "charge": -0.44, "hydrogen_bonds_accepted": 0, "angle_from_the_leaving_atom": 97}, {"atoms": "Y6–O11", "group": "O(O)", "length_ang": 2.247, "bond_order": 0.44, "charge": -0.54, "hydrogen_bonds_accepted": 1, "angle_from_the_leaving_atom": 84}, {"atoms": "Y6–O12", "group": "OH₂", "length_ang": 2.442, "bond_order": 0.28, "charge": -0.7, "hydrogen_bonds_accepted": 0, "angle_from_the_leaving_atom": 78}, {"atoms": "Y6–O13", "group": "OH₂", "length_ang": 2.403, "bond_order": 0.31, "charge": -0.75, "hydrogen_bonds_accepted": 0, "angle_from_the_leaving_atom": 72}]}, {"point": "the products' complex", "molecules": "YH₉O₇ + YH₇O₅", "free_energy_at_25_C_kJ_per_mol": {"ωB97M-V": -68.7, "PBE0-D3(BJ)": -56.2, "r²SCAN-D4": -81.9, "LC-ωPBE-D3(BJ)": -60.5, "ωB97M-V in C-PCM": -116.0}, "energy_without_thermal_terms_by_ωB97M-V_kJ_per_mol": -142.4, "centre": "Y6", "centre's_charge": 1.36, "centre's_neighbours": [{"atoms": "Y6–O5", "group": "OH(Y), which leaves", "length_ang": 4.069, "bond_order": 0, "charge": -0.9, "hydrogen_bonds_accepted": 1}, {"atoms": "Y6–O7", "group": "OH₂", "length_ang": 2.402, "bond_order": 0.3, "charge": -0.75, "hydrogen_bonds_accepted": 0}, {"atoms": "Y6–O8", "group": "OH", "length_ang": 2.178, "bond_order": 0.69, "charge": -0.96, "hydrogen_bonds_accepted": 0}, {"atoms": "Y6–O9", "group": "OH₂", "length_ang": 2.472, "bond_order": 0.26, "charge": -0.71, "hydrogen_bonds_accepted": 0}, {"atoms": "Y6–O10", "group": "O(O)", "length_ang": 2.265, "bond_order": 0.43, "charge": -0.52, "hydrogen_bonds_accepted": 1}, {"atoms": "Y6–O11", "group": "OH(O)", "length_ang": 2.377, "bond_order": 0.28, "charge": -0.45, "hydrogen_bonds_accepted": 0}, {"atoms": "Y6–O12", "group": "OH", "length_ang": 2.236, "bond_order": 0.53, "charge": -0.88, "hydrogen_bonds_accepted": 1}, {"atoms": "Y6–O14", "group": "OH₂", "length_ang": 2.468, "bond_order": 0.27, "charge": -0.7, "hydrogen_bonds_accepted": 0}]}], "barrier": {"at_25_C_kJ_per_mol": {"ωB97M-V": 48.3, "PBE0-D3(BJ)": 39.6, "r²SCAN-D4": 42.8, "LC-ωPBE-D3(BJ)": 44.5, "ωB97M-V in C-PCM": 60.9}, "range_over_the_methods_kJ_per_mol": 21.3, "that_range_as_percent_of_ωB97M-V's_barrier": 44, "by_ωB97M-V_it_runs": "from intermediate 2, a side well that is reached more easily than that top, to saddle 2", "its_parts_by_ωB97M-V_kJ_per_mol": {"energy_in_a_vacuum": 41.1, "the_continuum": -4.5, "zero_point_energy": 2.4, "thermal_enthalpy": -6.3, "minus_T_times_entropy": 15.6}, "the_same_rise_by_the_structures'_B3LYP-D4_kJ_per_mol": 45.4}, "rates": [{"celsius": 25, "barrier_by_ωB97M-V_kJ_per_mol": 48.3, "log10_of_the_rate_per_second_with_1_mol_per_L_of_etchant": {"ωB97M-V": 4.3, "PBE0-D3(BJ)": 5.9, "r²SCAN-D4": 5.3, "LC-ωPBE-D3(BJ)": 5.0, "ωB97M-V in C-PCM": 2.1}}, {"celsius": 80, "barrier_by_ωB97M-V_kJ_per_mol": 50.7, "log10_of_the_rate_per_second_with_1_mol_per_L_of_etchant": {"ωB97M-V": 5.4, "PBE0-D3(BJ)": 6.6, "r²SCAN-D4": 6.2, "LC-ωPBE-D3(BJ)": 5.9, "ωB97M-V in C-PCM": 3.6}}], "another_path": {"mechanism": "binding first: the metal takes a new group, beside its waters or in place of one, and the bond breaks afterwards", "points": ["the reactants' complex", "saddle 1", "intermediate 1", {"point": "saddle 3", "what": "Between the two ends of its descents, Y6–O10 goes from 2.36 to 2.25 Å and H23 moves from O10 to O1.", "unstable_mode_per_cm": "716i", "that_mode_mostly_changes": ["O1–H23", "O10–H23"], "free_energy_at_25_C_kJ_per_mol": {"ωB97M-V": -96.4, "PBE0-D3(BJ)": -73.3, "r²SCAN-D4": -107.2, "LC-ωPBE-D3(BJ)": -84.3, "ωB97M-V in C-PCM": -150.5}, "energy_without_thermal_terms_by_ωB97M-V_kJ_per_mol": -164.5, "centre": "Y6", "centre's_charge": 1.33, "centre's_neighbours": [{"atoms": "Y6–O5", "group": "OH(Y), which leaves", "length_ang": 2.304, "bond_order": 0.41, "charge": -0.87, "hydrogen_bonds_accepted": 0}, {"atoms": "Y6–O7", "group": "OH₂", "length_ang": 2.44, "bond_order": 0.28, "charge": -0.7, "hydrogen_bonds_accepted": 0, "angle_from_the_leaving_atom": 86}, {"atoms": "Y6–O8", "group": "OH", "length_ang": 2.167, "bond_order": 0.73, "charge": -0.94, "hydrogen_bonds_accepted": 0, "angle_from_the_leaving_atom": 163}, {"atoms": "Y6–O9", "group": "OH₂", "length_ang": 2.396, "bond_order": 0.32, "charge": -0.74, "hydrogen_bonds_accepted": 0, "angle_from_the_leaving_atom": 79}, {"atoms": "Y6–O10", "group": "O(O)", "length_ang": 2.299, "bond_order": 0.36, "charge": -0.5, "hydrogen_bonds_accepted": 1, "angle_from_the_leaving_atom": 100}, {"atoms": "Y6–O11", "group": "O(O)", "length_ang": 2.259, "bond_order": 0.43, "charge": -0.57, "hydrogen_bonds_accepted": 2, "angle_from_the_leaving_atom": 90}, {"atoms": "Y6–O12", "group": "OH₂", "length_ang": 2.476, "bond_order": 0.26, "charge": -0.7, "hydrogen_bonds_accepted": 0, "angle_from_the_leaving_atom": 80}], "other_changing_bonds": [{"atoms": "O1–H23", "length_ang": 1.212, "bond_order": 0.42}, {"atoms": "O10–H23", "length_ang": 1.212, "bond_order": 0.42}], "other_imaginary_modes_counted_as_real_per_cm": ["47i"]}, {"point": "intermediate 2", "what": "an intermediate with the bond whole, and a new group other than water on the metal", "molecules": "Y₂H₁₆O₁₂", "free_energy_at_25_C_kJ_per_mol": {"ωB97M-V": -100.4, "PBE0-D3(BJ)": -76.4, "r²SCAN-D4": -109.3, "LC-ωPBE-D3(BJ)": -86.6, "ωB97M-V in C-PCM": -151.0}, "energy_without_thermal_terms_by_ωB97M-V_kJ_per_mol": -170.5, "centre": "Y6", "centre's_charge": 1.33, "centre's_neighbours": [{"atoms": "Y6–O5", "group": "OH(Y), which leaves", "length_ang": 2.319, "bond_order": 0.39, "charge": -0.85, "hydrogen_bonds_accepted": 0}, {"atoms": "Y6–O7", "group": "OH₂", "length_ang": 2.444, "bond_order": 0.28, "charge": -0.7, "hydrogen_bonds_accepted": 0, "angle_from_the_leaving_atom": 84}, {"atoms": "Y6–O8", "group": "OH", "length_ang": 2.186, "bond_order": 0.69, "charge": -0.96, "hydrogen_bonds_accepted": 0, "angle_from_the_leaving_atom": 161}, {"atoms": "Y6–O9", "group": "OH₂", "length_ang": 2.406, "bond_order": 0.31, "charge": -0.74, "hydrogen_bonds_accepted": 0, "angle_from_the_leaving_atom": 80}, {"atoms": "Y6–O10", "group": "O(O)", "length_ang": 2.246, "bond_order": 0.44, "charge": -0.57, "hydrogen_bonds_accepted": 1, "angle_from_the_leaving_atom": 102}, {"atoms": "Y6–O11", "group": "O(O)", "length_ang": 2.254, "bond_order": 0.43, "charge": -0.58, "hydrogen_bonds_accepted": 1, "angle_from_the_leaving_atom": 90}, {"atoms": "Y6–O13", "group": "OH₂", "length_ang": 2.499, "bond_order": 0.25, "charge": -0.71, "hydrogen_bonds_accepted": 0, "angle_from_the_leaving_atom": 79}], "imaginary_modes_counted_as_real_per_cm": ["71i"]}, {"point": "saddle 4", "what": "Between the two ends of its descents, Y6–O5 breaks.", "unstable_mode_per_cm": "100i", "that_mode_mostly_changes": ["O5–Y6"], "free_energy_at_25_C_kJ_per_mol": {"ωB97M-V": -49.3, "PBE0-D3(BJ)": -35.2, "r²SCAN-D4": -66.6, "LC-ωPBE-D3(BJ)": -39.7, "ωB97M-V in C-PCM": -85.5}, "energy_without_thermal_terms_by_ωB97M-V_kJ_per_mol": -129.3, "centre": "Y6", "centre's_charge": 1.34, "centre's_neighbours": [{"atoms": "Y6–O5", "group": "OH(Y), which leaves", "length_ang": 3.104, "bond_order": 0.1, "charge": -0.87, "hydrogen_bonds_accepted": 1}, {"atoms": "Y6–O4", "group": "OH₂", "length_ang": 2.45, "bond_order": 0.28, "charge": -0.76, "hydrogen_bonds_accepted": 0, "angle_from_the_leaving_atom": 53}, {"atoms": "Y6–O7", "group": "OH₂", "length_ang": 2.474, "bond_order": 0.27, "charge": -0.7, "hydrogen_bonds_accepted": 0, "angle_from_the_leaving_atom": 140}, {"atoms": "Y6–O8", "group": "OH", "length_ang": 2.176, "bond_order": 0.69, "charge": -0.95, "hydrogen_bonds_accepted": 0, "angle_from_the_leaving_atom": 138}, {"atoms": "Y6–O9", "group": "OH₂", "length_ang": 2.418, "bond_order": 0.3, "charge": -0.74, "hydrogen_bonds_accepted": 0, "angle_from_the_leaving_atom": 68}, {"atoms": "Y6–O10", "group": "O(O)", "length_ang": 2.255, "bond_order": 0.43, "charge": -0.56, "hydrogen_bonds_accepted": 1, "angle_from_the_leaving_atom": 97}, {"atoms": "Y6–O11", "group": "O(O)", "length_ang": 2.24, "bond_order": 0.44, "charge": -0.56, "hydrogen_bonds_accepted": 1, "angle_from_the_leaving_atom": 82}, {"atoms": "Y6–O13", "group": "OH₂", "length_ang": 2.475, "bond_order": 0.27, "charge": -0.7, "hydrogen_bonds_accepted": 0, "angle_from_the_leaving_atom": 84}]}, "the products' complex"], "barrier_at_25_C_kJ_per_mol": {"ωB97M-V": 51.2, "PBE0-D3(BJ)": 41.2, "r²SCAN-D4": 42.7, "LC-ωPBE-D3(BJ)": 46.9, "ωB97M-V in C-PCM": 68.5}}, "other_minima": [{"point": "intermediate 3", "what": "an intermediate with the bond whole, and a new group other than water on the metal", "molecules": "Y₂H₁₆O₁₂", "free_energy_at_25_C_kJ_per_mol": {"ωB97M-V": -95.0, "PBE0-D3(BJ)": -66.5, "r²SCAN-D4": -96.2, "LC-ωPBE-D3(BJ)": -80.1, "ωB97M-V in C-PCM": -153.9}, "energy_without_thermal_terms_by_ωB97M-V_kJ_per_mol": -157.3, "centre": "Y6", "centre's_charge": 1.33, "centre's_neighbours": [{"atoms": "Y6–O5", "group": "OH(Y), which leaves", "length_ang": 2.296, "bond_order": 0.41, "charge": -0.84, "hydrogen_bonds_accepted": 0}, {"atoms": "Y6–O7", "group": "OH₂", "length_ang": 2.441, "bond_order": 0.28, "charge": -0.7, "hydrogen_bonds_accepted": 0, "angle_from_the_leaving_atom": 87}, {"atoms": "Y6–O8", "group": "OH", "length_ang": 2.17, "bond_order": 0.71, "charge": -0.95, "hydrogen_bonds_accepted": 0, "angle_from_the_leaving_atom": 163}, {"atoms": "Y6–O9", "group": "OH₂", "length_ang": 2.382, "bond_order": 0.33, "charge": -0.74, "hydrogen_bonds_accepted": 0, "angle_from_the_leaving_atom": 82}, {"atoms": "Y6–O10", "group": "OH(O)", "length_ang": 2.346, "bond_order": 0.31, "charge": -0.46, "hydrogen_bonds_accepted": 0, "angle_from_the_leaving_atom": 95}, {"atoms": "Y6–O11", "group": "O(O)", "length_ang": 2.232, "bond_order": 0.49, "charge": -0.61, "hydrogen_bonds_accepted": 0, "angle_from_the_leaving_atom": 96}, {"atoms": "Y6–O14", "group": "OH₂", "length_ang": 2.472, "bond_order": 0.26, "charge": -0.7, "hydrogen_bonds_accepted": 0, "angle_from_the_leaving_atom": 80}]}], "net_reaction": {"about": "That bond's reaction with the neutral reagent, between separate molecules in the continuum with no explicit water, each at 1 mol/L but for water, which is pure. The form of [OH][Y]([OH])(<-[OH2])[O][Y]([OH])([OH])<-[OH2] that is used has OH(Y) and OH(Y)(Y) in place of the named form's O(Y)(Y) and OH₂(Y), since none was found that is clearly lower by ωB97M-V. Against eight measured equilibria, ωB97M-V's net reactions are 28 kJ/mol (109%) too favourable for the four in which HF replaces a borate's OH, and 6 (47%) off on average for the rest.", "smiles": "OO + [OH][Y]([OH])(<-[OH2])[O][Y]([OH])([OH])<-[OH2] >> O[O][Y]([OH])([OH])<-[OH2] + [OH][Y]([OH])([OH])<-[OH2]", "free_energy_at_25_C_kJ_per_mol": {"ωB97M-V": 26.4, "PBE0-D3(BJ)": 34.4, "r²SCAN-D4": 26.4, "LC-ωPBE-D3(BJ)": 34.1, "CCSD(T)": 22.8, "ωB97M-V in C-PCM": 32.7}, "energy_without_thermal_terms_by_ωB97M-V_kJ_per_mol": 34.8}, "other_saddles_or_held_points": {"about": "These are the structures' own B3LYP-D4 energies, with no thermal terms, above the reactants' complex. None is on the paths above.", "list": [{"between": ["intermediate 3", "intermediate 2"], "is_a_saddle": true, "energy_kJ_per_mol": -0.4, "changing_bonds_ang": ["O–H 1.19", "O–H 1.23"]}, {"between": ["intermediate 1", "an intermediate with the bond whole, and a new group other than water on the metal"], "is_a_saddle": true, "energy_kJ_per_mol": 32.6, "changing_bonds_ang": ["O–H 1.10", "O–H 1.35"]}, {"between": ["intermediate 1", "an intermediate with the bond whole, and a new group other than water on the metal"], "is_a_saddle": true, "energy_kJ_per_mol": 32.8, "changing_bonds_ang": ["O–H 1.11", "O–H 1.34"]}, {"between": ["the products' complex", "an intermediate with the bond whole, and a new group other than water on the metal"], "is_a_saddle": true, "energy_kJ_per_mol": 34.1, "changing_bonds_ang": ["O–Y 2.87"]}, {"between": ["the products' complex", "an intermediate with the bond whole, and a new group other than water on the metal"], "is_a_saddle": true, "energy_kJ_per_mol": 38.2, "changing_bonds_ang": ["O–Y 3.13"]}, {"between": ["the reactants' complex", "an intermediate with the bond whole, and a new group other than water on the metal"], "is_a_saddle": true, "energy_kJ_per_mol": 39.7, "changing_bonds_ang": ["Y–O 3.01"]}, {"between": ["intermediate 1", "an intermediate with the bond whole, and a new group other than water on the metal"], "is_a_saddle": true, "energy_kJ_per_mol": 42.8, "changing_bonds_ang": ["O–H 1.13", "O–H 1.20", "O–H 1.32", "O–H 1.22"]}, {"between": ["intermediate 1", "an intermediate with the bond whole, and a new group other than water on the metal"], "is_a_saddle": true, "energy_kJ_per_mol": 45.5, "changing_bonds_ang": ["O–H 1.16", "O–H 1.12", "O–H 1.33", "O–H 1.28"]}]}, "starts_in_the_search": 7185, "series": ["M(OH)₂(H₂O)–OM(OH)₂(H₂O), in which what changes is the element M", "Y(OH)₂(H₂O)–OY(OH)₂(H₂O) with each etchant"], "structures_ang": {"the separate cluster": ["O 2.462 2.330 1.285", "Y 1.406 0.470 1.296", "O 2.403 -1.088 2.382", "O -0.642 0.693 2.077", "O 0.980 -0.240 -0.800", "Y -1.080 -0.512 -1.600", "O -1.293 -2.399 -2.552", "O -2.215 -0.353 0.407", "O -1.577 1.175 -2.803", "H 3.329 2.577 1.630", "H 3.303 -1.110 2.731", "H -1.615 0.081 1.150", "H -0.979 1.528 2.429", "H -1.569 -2.657 -3.440", "H -2.640 -1.133 0.794", "H 1.728 -0.575 -1.316", "H -2.001 1.212 -3.670"], "the reactants' complex": ["O 4.197 1.231 -0.657", "Y 2.144 0.691 -0.422", "O 0.866 2.077 0.714", "O -2.978 -1.731 1.688", "O 0.794 -1.002 -1.029", "Y -0.999 -1.520 0.274", "O -1.659 -3.310 -0.659", "O 0.439 -2.205 1.842", "O -2.204 -0.023 -1.129", "O -1.062 3.002 -0.958", "O -1.031 2.013 -2.035", "O 1.395 1.624 -2.441", "O -0.988 0.492 1.614", "O 2.460 -0.723 1.436", "H 5.019 0.915 -1.050", "H 1.191 2.754 1.323", "H -2.991 -1.287 2.551", "H 0.608 -1.031 -1.979", "H -2.264 -4.029 -0.869", "H 0.700 -3.135 1.871", "H -2.725 -0.397 -1.854", "H -3.354 -2.612 1.840", "H -0.348 2.687 -0.335", "H -1.720 0.827 -1.514", "H 0.354 1.822 -2.323", "H 1.810 2.438 -2.762", "H -1.821 0.986 1.606", "H -0.274 1.154 1.328", "H 2.780 -0.357 2.273", "H 1.660 -1.351 1.658"], "saddle 1": ["O 0.663 1.709 0.214", "Y -0.999 0.987 -1.382", "O 0.716 0.197 -2.536", "O -2.670 0.929 -2.689", "O -1.138 -1.031 -0.344", "Y -0.024 -1.464 1.547", "O 2.208 -1.438 2.410", "O -2.284 1.656 0.583", "O -1.068 -2.910 2.701", "O 2.382 -0.200 0.219", "O 2.466 -0.987 -1.013", "O -0.659 0.533 2.295", "O -0.683 3.313 -2.000", "O 1.126 -2.967 0.038", "H 0.280 1.515 1.105", "H 1.805 -0.516 -1.634", "H 2.513 -0.969 1.546", "H -3.429 1.119 -3.249", "H 2.408 -0.836 3.143", "H -3.182 1.294 0.617", "H -1.961 -3.273 2.658", "H 1.393 0.998 0.136", "H 1.114 0.660 -3.285", "H 1.711 -2.335 -0.486", "H 0.154 3.754 -1.784", "H -0.696 0.781 3.228", "H -0.928 3.627 -2.885", "H -1.779 1.239 1.356", "H -1.164 -1.778 -0.959", "H 1.725 -3.608 0.451"], "intermediate 1": ["O 1.673 -0.978 -1.361", "Y 1.405 -1.068 1.083", "O 2.277 0.983 0.731", "O 1.843 -1.488 3.158", "O -0.589 -0.004 1.431", "Y -1.700 0.712 -0.403", "O -3.807 0.415 0.096", "O -2.176 2.107 -2.359", "O 0.330 2.035 -0.580", "O -0.851 -0.665 -1.981", "O -1.631 -1.560 -1.103", "O 3.413 -2.394 0.662", "O -2.255 2.855 0.656", "O 0.054 -2.746 0.353", "H 2.144 -0.185 -1.657", "H -0.915 -2.085 -0.532", "H 2.506 -2.008 3.628", "H -1.171 -0.479 2.042", "H -2.455 1.647 -3.167", "H -2.807 2.835 -2.244", "H 0.642 2.233 -1.475", "H 1.140 1.659 -0.067", "H 0.717 -0.862 -1.676", "H 0.459 -3.489 -0.116", "H 4.116 -2.458 1.327", "H 3.864 -2.322 -0.194", "H -4.260 -0.408 -0.133", "H -1.519 3.366 1.029", "H 2.490 1.517 1.509", "H -2.937 2.837 1.346"], "saddle 2": ["O 3.417 -2.904 1.428", "Y 1.811 -1.698 0.640", "O 1.362 -2.065 -1.523", "O -0.101 -2.690 1.235", "O 1.007 0.069 1.741", "Y -0.867 1.170 -0.520", "O 0.632 2.411 0.920", "O -1.499 3.127 -1.188", "O -2.944 0.686 -1.735", "O 0.164 0.016 -2.314", "O 1.002 1.098 -1.765", "O -2.222 1.548 1.476", "O -1.668 -1.010 0.094", "O 3.021 0.069 -0.484", "H 3.826 -2.906 2.302", "H 0.647 -0.866 -2.010", "H -3.088 -0.225 -2.036", "H 0.398 -0.113 2.471", "H 1.412 2.766 0.467", "H -2.380 3.330 -1.527", "H -3.155 1.250 -2.495", "H -2.122 0.912 2.203", "H 0.813 -2.835 -1.728", "H 2.286 0.517 -1.023", "H -0.276 -3.598 0.950", "H -2.157 2.424 1.889", "H 0.930 1.533 1.371", "H -2.545 -1.052 0.500", "H 3.383 0.757 0.094", "H -1.089 -1.718 0.567"], "the products' complex": ["O -2.337 0.734 -2.206", "Y -2.273 1.586 0.045", "O -3.976 2.871 0.196", "O -1.253 1.495 2.007", "O -0.445 2.535 -0.775", "Y 1.200 -1.158 -0.314", "O 0.989 0.331 1.558", "O 2.084 -2.740 -1.521", "O 3.436 -0.117 -0.156", "O -0.026 -0.387 -2.056", "O 0.961 0.680 -1.802", "O -0.705 -2.063 0.429", "O -2.786 -0.669 0.426", "O 2.219 -2.440 1.531", "H -1.426 0.274 -2.257", "H -4.060 3.829 0.112", "H -1.694 1.126 2.784", "H 0.404 1.453 -1.378", "H 0.098 0.798 1.769", "H 2.829 -3.307 -1.284", "H 3.752 0.310 -0.968", "H 4.163 -0.693 0.129", "H -2.345 1.399 -2.911", "H -3.408 -1.076 -0.195", "H -0.680 -2.655 1.194", "H 3.043 -2.919 1.349", "H 1.680 1.001 1.662", "H 0.101 3.038 -0.155", "H 2.384 -1.945 2.349", "H -1.930 -1.289 0.439"], "saddle 3": ["O 2.206 -1.018 -1.324", "Y 1.500 -1.157 0.871", "O 2.440 0.874 0.956", "O 2.830 -2.733 1.555", "O -0.530 -0.106 0.888", "Y -1.151 0.854 -1.112", "O -3.320 -0.195 -0.728", "O -1.931 2.224 -2.599", "O 0.786 2.152 -0.560", "O 0.264 -0.247 -2.551", "O -0.868 -1.124 -2.164", "O -2.284 2.373 0.481", "O 1.016 -1.039 3.264", "O 0.052 -2.705 -0.315", "H 2.913 -0.377 -1.488", "H 2.513 1.308 1.818", "H 2.829 -3.306 2.331", "H -1.251 -0.605 1.296", "H -4.056 0.385 -0.475", "H -2.448 3.022 -2.751", "H 1.288 2.517 -1.304", "H 1.473 1.686 0.049", "H 1.245 -0.645 -1.961", "H 0.495 -3.459 -0.732", "H -1.881 2.426 1.362", "H -2.393 3.293 0.194", "H -3.664 -0.757 -1.440", "H 0.541 -0.268 3.611", "H -0.332 -2.144 -1.079", "H 1.717 -1.229 3.908"], "intermediate 2": ["O 1.807 -1.023 -1.467", "Y 1.531 -0.833 0.931", "O 2.429 1.150 0.460", "O 1.949 -1.139 3.023", "O -0.433 0.241 1.194", "Y -1.506 0.870 -0.764", "O -3.490 -0.004 0.362", "O -2.697 2.019 -2.193", "O 0.501 2.188 -0.931", "O -0.524 -0.463 -2.283", "O -1.489 -1.268 -1.479", "O 3.293 -2.504 0.657", "O -2.178 2.719 0.776", "O -0.052 -2.511 0.239", "H 2.407 -0.366 -1.850", "H -0.651 -2.059 -0.478", "H 2.622 -1.625 3.516", "H -1.048 -0.190 1.804", "H -4.174 0.628 0.637", "H -3.282 2.782 -2.111", "H 0.836 2.340 -1.827", "H 1.293 1.822 -0.391", "H 0.860 -0.802 -1.846", "H 0.320 -3.302 -0.179", "H 3.368 -3.001 -0.173", "H 3.484 -3.138 1.365", "H -3.964 -0.716 -0.096", "H -2.298 3.594 0.376", "H 2.663 1.730 1.198", "H -1.580 2.861 1.527"], "saddle 4": ["O 0.087 0.388 2.990", "Y 1.532 1.347 1.594", "O 2.321 -0.865 1.399", "O -0.679 1.558 -2.144", "O -0.139 1.978 0.298", "Y -0.685 -0.695 -1.181", "O -1.573 -2.962 -0.740", "O -1.226 -1.365 -3.179", "O -1.251 -0.848 1.164", "O 1.311 -1.660 -0.767", "O 1.488 -0.508 -1.694", "O 2.562 2.857 2.713", "O -3.059 -0.023 -0.992", "O 2.658 1.364 -0.498", "H -0.482 0.942 3.543", "H 2.036 -1.462 2.107", "H -0.418 1.933 -1.231", "H -0.986 2.122 0.743", "H -1.496 -3.555 -1.504", "H -1.884 -2.050 -3.358", "H -0.766 -0.379 1.934", "H -1.646 -1.651 1.531", "H 1.913 -1.245 0.506", "H 3.613 1.206 -0.486", "H 0.075 1.721 -2.730", "H 2.382 3.797 2.843", "H -1.177 -3.449 0.000", "H -3.323 0.383 -0.152", "H 2.225 0.565 -1.025", "H -3.416 0.556 -1.683"], "intermediate 3": ["O 1.486 -1.111 -1.656", "Y 1.710 -0.680 0.537", "O 2.186 1.468 0.198", "O 2.346 -0.967 2.601", "O -0.466 -0.189 0.894", "Y -1.767 0.869 -0.675", "O -3.604 -0.558 0.064", "O -3.051 2.294 -1.691", "O -0.033 2.496 -0.532", "O -0.550 0.094 -2.525", "O -1.699 -0.773 -2.186", "O 1.060 -3.068 0.686", "O 3.978 -1.501 0.056", "O -2.621 1.935 1.385", "H 1.709 -1.918 -2.138", "H -2.895 2.862 1.303", "H 2.868 -1.621 3.081", "H -0.939 -0.736 1.536", "H -4.346 -0.134 0.525", "H -3.468 3.153 -1.565", "H 2.610 2.003 0.883", "H 0.123 3.027 -1.326", "H 0.289 -0.443 -2.202", "H -2.010 1.915 2.139", "H 0.417 -3.382 0.031", "H 0.736 -3.391 1.541", "H -4.008 -1.130 -0.608", "H 4.368 -1.315 -0.813", "H 0.889 2.126 -0.242", "H 4.682 -1.328 0.700"]}, "run_times": ["search by a learned potential (OrbMol-v2) plus a model of solvation (30 atoms): 997 s on 32 vCPUs (AMD EPYC).", "convergence of saddles, with the descents to their ends, by B3LYP-D4 in C-PCM water, in PySCF, 13 runs (30 atoms): 524 to 2,011 s each on 16 vCPUs (AMD EPYC, Intel Xeon).", "relaxation of the lowest candidates by B3LYP-D4 in C-PCM water, in PySCF, 17 runs (30 atoms): 69 to 1,200 s each on 16 vCPUs (AMD EPYC, Intel Xeon).", "search by a learned potential (OrbMol-v2) plus a model of solvation, 8 runs (11 to 30 atoms): 95 to 3,521 s each on 16 vCPUs (AMD EPYC, Intel Xeon).", "vibrations by B3LYP-D4 in C-PCM water, in PySCF, 9 runs (30 atoms): 947 to 2,048 s each on 32 vCPUs (AMD EPYC, Intel Xeon).", "def2-TZVPD single points in PySCF, in four functionals in SMD water, and in ωB97M-V also in C-PCM and a vacuum, 21 runs (30 atoms): 930 to 1,436 s each on 8 vCPUs (AMD EPYC, Intel Xeon).", "relaxation of the lowest candidates by B3LYP-D4 in C-PCM water, in PySCF, 2 runs (17 atoms): 325 to 473 s each on 8 vCPUs (AMD EPYC, Intel Xeon).", "vibrations by B3LYP-D4 in C-PCM water, in PySCF, 2 runs (17 atoms): 395 to 551 s each on 16 vCPUs (AMD EPYC).", "def2-TZVPD single points in PySCF, in four functionals in SMD water, and in ωB97M-V also in C-PCM and a vacuum, 6 runs (4 to 17 atoms): 22 to 575 s each on 4 vCPUs (AMD EPYC, Intel Xeon).", "relaxation of the lowest candidates by B3LYP-D4 in C-PCM water, in PySCF, 4 runs (4 to 13 atoms): 19 to 208 s each on 4 vCPUs (AMD EPYC).", "vibrations by B3LYP-D4 in C-PCM water, in PySCF, 4 runs (4 to 13 atoms): 13 to 251 s each on 4 vCPUs (AMD EPYC, Intel Xeon).", "search by a learned potential (OrbMol-v2) plus a model of solvation, 2 runs (4 to 10 atoms): 60 to 288 s each on 4 vCPUs (AMD EPYC)."]}